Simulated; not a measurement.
{"formula": "Sb2Se3", "space_group": "Pnma", "property": "a dopant's or impurity's charge states, levels and formation energy", "of": {"defect": "interstitial Ti"}, "series": ["Guests between the atoms in Sb2Se3 (Pnma)", "Ti between the atoms in different crystals"], "results": {"r²SCAN+rVV10": {"method": {"name": "r²SCAN+rVV10 supercell at one k-point, searched from several starting structures in PBEsol, with more supplied afterwards, corrected for its size, and set against HSE06's band edges, with the energies of the states that are stable or nearly so from a larger supercell of 120 atoms at four k-points", "program": "VASP 6.6.1 for the supercells and the alignment of the band edges, and our DFT code for the host's permittivities, gap in HSE06 and competing phases, with our own scripts for the search, the relaxations and the size correction", "known_error": "As it's run here, against 10 measured levels of interstitials (all in Si or Ge), this method was 0.08 eV off on average, or 7% of the gap (18% at worst), where guessing mid-gap is 27% off. Any that it didn't find in the gap (2) count as at its edge. That passed our mark. The tests of the method as it's run here weren't blind: the calculation, and our rules for which values count, were refined after results on those cases had been seen, though nothing was fitted to them. Formation energies were checked only for 8 interstitial 3d metals in Si, and were 0.43 eV (16%) from measured ones on average, and mostly too low.", "formation_energies": "They are VASP's, all lowered by 0.04 eV, which is our DFT code's difference from it on single points at a charge of +2, each with its own elements. That is because VASP's PAW files here are lighter."}, "values": {"host_band_gap_in_HSE06_eV": 1.41, "stable_charges": null, "transition_levels": [{"charges": "+4/+2", "above_valence_band_eV": 0.69, "below_conduction_band_eV": 0.72}, {"charges": "+2/+1", "above_valence_band_eV": 1.16, "below_conduction_band_eV": 0.25}, {"charges": "+1/0", "above_valence_band_eV": null, "below_conduction_band_eV": null}, {"charges": "0/-1", "above_valence_band_eV": null, "below_conduction_band_eV": null}, {"charges": "-1/-2", "above_valence_band_eV": 1.32, "below_conduction_band_eV": 0.09}], "formation_energy_with_fermi_level_at_valence_band_top_eV": {"+4": -1.36, "+3": -0.56, "+2": 0.03, "+1": 1.19, "0": null, "-1": 3.55, "-2": 4.87}, "formation_energy_with_fermi_level_in_mid_gap_eV": 1.44, "growth_for_these_energies": {"favours_the_defect": "most", "chemical_potentials_from_elements_at_0_K_eV": {"Ti": -2.97}, "in_equilibrium_with": ["elemental Sb", "solid TiSe₂ from the Materials Project"]}, "unpaired_electrons": {"+4": 0, "+2": 0, "+1": 1, "0": 0, "-1": 1, "-2": 0}, "capture_of_a_carrier": {"check_of_the_relaxation_energy": {"method": "r²SCAN+rVV10 in VASP, on its own structures, corrected for each cell's size", "in_the_first_supercell_at_one_k_point_eV": 0.3, "in_120_atoms_with_four_k_points_eV": 0.27}, "charge_before": 3, "captures": "hole", "zero_phonon_line_eV": 0.8, "relaxation_energy_eV": 0.3, "mean_phonon_energy_meV": 19, "huang_rhys_factor": 15.3, "classical_barrier_to_nonradiative_capture_eV": 0.22, "emission_peak_if_radiative_eV": 0.51, "emission_width_at_300_K_eV": 0.3}}, "bader_charges": {"method": "Bader's partition of r²SCAN+rVV10's density in our DFT code, on VASP's structures and spins, in units of e. They are usually much smaller than formal charges.", "by_the_cell's_charge": {"+4": {"guest": 1.67, "nearest_neighbours": [{"element": "Sb", "count": 1, "mean_charge": 0.82, "in_the_perfect_crystal": 1.0}, {"element": "Se", "count": 5, "mean_charge": -0.73, "in_the_perfect_crystal": -0.68}]}, "+2": {"guest": 1.64, "nearest_neighbours": [{"element": "Sb", "count": 1, "mean_charge": 0.42, "in_the_perfect_crystal": 1.01}, {"element": "Se", "count": 5, "mean_charge": -0.75, "in_the_perfect_crystal": -0.68}]}, "+1": {"guest": 1.52, "nearest_neighbours": [{"element": "Sb", "count": 1, "mean_charge": 0.37, "in_the_perfect_crystal": 1.01}, {"element": "Se", "count": 5, "mean_charge": -0.78, "in_the_perfect_crystal": -0.68}]}, "−1": {"guest": 1.46, "nearest_neighbours": [{"element": "Se", "count": 4, "mean_charge": -0.8, "in_the_perfect_crystal": -0.67}]}, "−2": {"guest": 1.49, "nearest_neighbours": [{"element": "Sb", "count": 1, "mean_charge": 0.5, "in_the_perfect_crystal": 1.0}, {"element": "Se", "count": 4, "mean_charge": -0.79, "in_the_perfect_crystal": -0.66}]}}}, "second_code": {"method": "Our DFT code repeated the stable states in r²SCAN+rVV10 as single points on VASP's structures and spins, with its own PAW files and its own energies of the elements. It then searched each for a lower electronic state, with the spin free and the atoms held. The structures, the band edges, any change in a larger supercell and any hydrogen-like estimate are taken from the first calculation, so those aren't checked.", "levels_above_valence_band": {"(+4/+2)": {"VASP_eV": 0.69, "dft_eV": 0.71, "difference_as_percent_of_the_gap": 1.1}, "(+2/+1)": {"VASP_eV": 1.16, "dft_eV": 1.14, "difference_as_percent_of_the_gap": -1.1}, "(−1/−2)": {"VASP_eV": 1.32, "dft_eV": 1.33, "difference_as_percent_of_the_gap": 0.7}}, "formation_energy_from_the_elements_in_mid_gap": {"VASP_eV": -1.49, "dft_eV": -1.53, "difference_as_percent": -2.9}, "search_by_charge": {"+4": "It found no state more than 0.05 eV lower.", "+2": "It found no state more than 0.05 eV lower.", "+1": "It found no state more than 0.05 eV lower.", "−1": "It found no state more than 0.05 eV lower.", "−2": "It found no state more than 0.05 eV lower."}}, "g0w0": {"method": "Our DFT code ran G₀W₀ from r²SCAN, without spin–orbit coupling, on the host's own cell, with a k-mesh of 4×2×2, and on the defect's closed shells, with the supercell's 60 sites and one k-point. A closed shell's quasiparticle gives the level with the atoms held, and our own code corrects that for the cell's size, taking its charge as a point. VASP's energy of the relaxation that follows is added where an electron leaves, and subtracted where one arrives. A level that takes several electrons at once is the mean of its steps. These levels weren't converged in the cell's size or checked against measurements, and a d or f level can depend strongly on the functional from which G₀W₀ starts.", "host's_gap_eV": 1.41, "levels": {"(+4/+2)": {"r²SCAN+rVV10's_level_as_percent_of_HSE06's_gap": 49, "G₀W₀'s_level_above_its_valence_band_eV": 0.67, "as_percent_of_its_gap": 47, "steps": [{"from_charge": 4, "to_charge": 3, "G₀W₀'s_level_with_the_atoms_held_eV": 1.17, "r²SCAN+rVV10's_relaxation_energy_eV": 0.14, "change_in_a_larger_supercell_eV": -0.15}, {"from_charge": 2, "to_charge": 3, "G₀W₀'s_level_with_the_atoms_held_eV": -0.02, "r²SCAN+rVV10's_relaxation_energy_eV": 0.77, "change_in_a_larger_supercell_eV": -0.29}]}, "(+2/+1)": {"r²SCAN+rVV10's_level_as_percent_of_HSE06's_gap": 82, "G₀W₀'s_level_above_its_valence_band_eV": 1.24, "as_percent_of_its_gap": 88, "steps": [{"from_charge": 2, "to_charge": 1, "G₀W₀'s_level_with_the_atoms_held_eV": 1.39, "r²SCAN+rVV10's_relaxation_energy_eV": 0.19, "change_in_a_larger_supercell_eV": 0.04}]}, "(−1/−2)": {"r²SCAN+rVV10's_level_as_percent_of_HSE06's_gap": 94, "G₀W₀'s_level_above_its_valence_band_eV": 1.3, "as_percent_of_its_gap": 92, "steps": [{"from_charge": -2, "to_charge": -1, "G₀W₀'s_level_with_the_atoms_held_eV": 0.55, "r²SCAN+rVV10's_relaxation_energy_eV": 0.74, "doubt": "Relaxed from its copy nearest the initial structure, the final state lies 0.23 eV higher in this supercell, so the relaxation energy is unsure by at least that difference."}]}}}}, "HSE06": {"method": {"name": "HSE06 supercell at one k-point, with the atoms relaxed from where r²SCAN+rVV10 left them after a search in PBEsol, and also from where the other hybrid did, and from the structures that were supplied afterwards, and corrected for its size, with r²SCAN+rVV10's changes of energy in a larger supercell of 120 atoms at four k-points", "program": "Our DFT code, after the semilocal runs in VASP 6.6.1, with our own scripts for the search, the relaxations and the size correction", "known_error": "As it's run here, against 9 measured levels of interstitials (all in Si or Ge), this method was 0.13 eV off on average, or 12% of the gap (28% at worst), where guessing mid-gap is 26% off. Any that it didn't find in the gap (2) count as at its edge. That missed our pass mark, since it lacked over a fifth of the levels. It gave no value for 1 more. The tests of the method as it's run here weren't blind: the calculation, and our rules for which values count, were refined after results on those cases had been seen, though nothing was fitted to them."}, "values": {"host_band_gap_eV": 1.44, "stable_charges": null, "transition_levels": [{"charges": "+4/+3", "above_valence_band_eV": 0.58, "below_conduction_band_eV": 0.86}, {"charges": "+3/+2", "above_valence_band_eV": 0.87, "below_conduction_band_eV": 0.57}, {"charges": "+2/+1", "above_valence_band_eV": 0.92, "below_conduction_band_eV": 0.52}, {"charges": "+1/-1", "above_valence_band_eV": null, "below_conduction_band_eV": null}], "capture_of_a_carrier": {"check_of_the_relaxation_energy": {"method": "r²SCAN+rVV10 in VASP, on its own structures, corrected for each cell's size", "in_the_first_supercell_at_one_k_point_eV": 0.14, "in_120_atoms_with_four_k_points_eV": 0.19}, "charge_before": 4, "captures": "electron", "zero_phonon_line_eV": 0.86, "relaxation_energy_eV": 0.18, "mean_phonon_energy_meV": 22, "huang_rhys_factor": 8.2, "classical_barrier_to_nonradiative_capture_eV": 0.65, "emission_peak_if_radiative_eV": 0.68, "emission_width_at_300_K_eV": 0.23}}}, "DD-RSH-CAM": {"method": {"name": "DD-RSH-CAM supercell at one k-point, with the atoms relaxed from where r²SCAN+rVV10 left them after a search in PBEsol, and from the structures that were supplied afterwards, and corrected for its size, with r²SCAN+rVV10's changes of energy in a larger supercell of 120 atoms at four k-points", "program": "Our DFT code, after the semilocal runs in VASP 6.6.1, with our own scripts for the search, the relaxations and the size correction", "known_error": "As it's run here, against 9 measured levels of interstitials (all in Si or Ge), this method was 0.23 eV off on average, or 20% of the gap (54% at worst), and mostly too high, where guessing mid-gap is 26% off. Any that it didn't find in the gap (2) count as at its edge. That missed our pass mark, since it lacked over a fifth of the levels. It gave no value for 1 more. The tests of the method as it's run here weren't blind: the calculation, and our rules for which values count, were refined after results on those cases had been seen, though nothing was fitted to them."}, "values": {"host_band_gap_eV": 1.37, "stable_charges": null, "transition_levels": [{"charges": "+4/+3", "above_valence_band_eV": 0.35, "below_conduction_band_eV": 1.02}, {"charges": "+3/+1", "above_valence_band_eV": 0.86, "below_conduction_band_eV": 0.51}, {"charges": "+1/-1", "above_valence_band_eV": null, "below_conduction_band_eV": null}]}}}, "agreement": "This defect has no settled list of stable charges in r²SCAN+rVV10, HSE06 or DD-RSH-CAM, so the functionals aren't compared on those, or on whether it has donor or acceptor levels. Of the levels that can be compared, (+2/+1) differs most: r²SCAN+rVV10 and HSE06 put it 82% and 64% of the way up their gaps, and differ by 18% of the gap. Levels that aren't settled in r²SCAN+rVV10, HSE06 and DD-RSH-CAM are left out of this comparison, and may differ more. These results aren't independent: they share the structures that were supplied, the hybrids otherwise start from r²SCAN+rVV10's structures and spins, or from each other's, and try no other charge, and r²SCAN+rVV10 takes HSE06's band edges. At a charge of +2 their spins differ, with a net moment of 0 μB in r²SCAN+rVV10, 0 μB in HSE06 and 2 μB in DD-RSH-CAM.", "formation_energy_from_the_elements_in_mid_gap": {"about": "The guest comes from its element at 0 K, and any atom that it replaces returns to its own, so no compound limits their chemical potentials. The Fermi level is in the middle of HSE06's gap, and each method has its own lowest charge there. The elements have r²SCAN's structures and magnetic orders in each method, but for weak moments and moves worth under 0.05 eV, and any change that r²SCAN found in a larger supercell is added in each, unless the notes on HSE06 say otherwise. Unless it's noted otherwise, the r²SCAN and rev-vdW-DF2 values are VASP's, shifted by our DFT code's difference from it on single points in r²SCAN. The HSE06 value comes from the same code and supercells as its levels, with no dispersion forces. The rev-vdW-DF2 value comes from single points in VASP on r²SCAN's structures and spins, at each charge within 0.5 eV of the lowest in r²SCAN. HSE06's and rev-vdW-DF2's formation energies haven't been checked against measurements.", "r²SCAN+rVV10": {"program": "VASP, shifted towards our DFT code", "charge": 2, "energy_eV": -1.53}, "HSE06": {"no_value": "It isn't settled in this method."}, "rev-vdW-DF2": {"program": "VASP, shifted towards our DFT code", "charge": 2, "energy_eV": -1.38}, "agreement": {"on_the_sign": "they agree", "spread_eV": 0.15, "spread_as_percent_of_the_mean_size": 10}}, "explaining_quantities": {"about": "These are for the first supercell, and the charges that came out stable, except those whose energy is only an estimate. Each functional relaxes from the last one's structure, and stops once it's predicted to gain under 8 meV more (16 in r²SCAN, after its first step), so distances may be a few hundredths of an Å off its own minimum, or still the last one's. One k-point can split bonds that should be equal, by as much as 6% for a soft centre in a narrow gap, and so a splitting of that size doesn't show a real distortion. A guest's move off its site may be false too. Orbitals are Kohn–Sham ones at the supercell's one k-point, which misses the band edges, and count from that functional's own valence-band top with no correction for the cell's charge, so they aren't transition levels. The nearest atoms needn't all be bonded.", "host_band_edges_on_r²SCAN+rVV10's_structure_with_the_mean_potentials_aligned": {"r²SCAN+rVV10": {"valence_band_top_eV": 0.0, "conduction_band_bottom_eV": 1.09}, "HSE06": {"valence_band_top_eV": -0.21, "conduction_band_bottom_eV": 1.21}}, "host_static_permittivity_in_r²SCAN_principal_values": [12.8, 101.4, 108.6], "r²SCAN+rVV10": {"moments_and_shares": "within VASP's atomic spheres", "by_charge": {"+4": {"is_settled": false, "nearest_atoms_Å": {"Se": [2.39, 2.58, 2.59, 2.63, 2.65], "Sb": [2.79]}, "largest_move_of_a_host_atom_Å": 0.75, "the_cell's_moment_μB": 0, "highest_filled_orbital": {"eV": -0.12, "percent_on_the_guest": 2}, "lowest_empty_orbital": {"eV": 0.95, "percent_on_the_guest": 67}}, "+2": {"is_settled": false, "nearest_atoms_Å": {"Se": [2.39, 2.48, 2.54, 2.7, 2.84], "Sb": [2.74]}, "largest_move_of_a_host_atom_Å": 2.07, "the_cell's_moment_μB": 0, "highest_filled_orbital": {"eV": -0.03, "percent_on_the_guest": 12}, "lowest_empty_orbital": {"eV": 1.11, "percent_on_the_guest": 66}}, "+1": {"is_settled": false, "nearest_atoms_Å": {"Se": [2.42, 2.54, 2.63, 2.69, 2.89], "Sb": [2.73]}, "largest_move_of_a_host_atom_Å": 2.09, "the_cell's_moment_μB": 1, "moment_on_the_guest_μB": 0.8, "highest_filled_orbital": {"eV": 0.81, "percent_on_the_guest": 74}, "lowest_empty_orbital": {"eV": 1.32, "percent_on_the_guest": 9}}, "-1": {"is_settled": false, "nearest_atoms_Å": {"Se": [2.38, 2.58, 2.65, 2.71], "Sb": [2.94, 2.96]}, "largest_move_of_a_host_atom_Å": 1.12, "the_cell's_moment_μB": 1, "moment_on_the_guest_μB": 0.75, "highest_filled_orbital": {"eV": 0.65, "percent_on_the_guest": 73}, "lowest_empty_orbital": {"eV": 1.38, "percent_on_the_guest": 4}}, "-2": {"is_settled": false, "nearest_atoms_Å": {"Se": [2.38, 2.58, 2.69, 2.7], "Sb": [2.82]}, "largest_move_of_a_host_atom_Å": 1.09, "the_cell's_moment_μB": 0, "highest_filled_orbital": {"eV": 0.46, "percent_on_the_guest": 18}, "lowest_empty_orbital": {"eV": 1.36, "percent_on_the_guest": 8}}}}, "HSE06": {"moments_and_shares": "Hirshfeld's and Voronoi's, in our DFT code", "by_charge": {"+4": {"is_settled": false, "nearest_atoms_Å": {"Se": [2.38, 2.56, 2.57, 2.61, 2.64], "Sb": [2.79]}, "largest_move_of_a_host_atom_Å": 0.74, "the_cell's_moment_μB": 0, "highest_filled_orbital": {"eV": -0.1, "percent_on_the_guest": 1}, "lowest_empty_orbital": {"eV": 1.45, "percent_on_the_guest": 36}}, "+3": {"is_settled": false, "nearest_atoms_Å": {"Se": [2.45, 2.64, 2.66, 2.71, 2.73], "Sb": [2.81]}, "largest_move_of_a_host_atom_Å": 0.72, "the_cell's_moment_μB": 1, "moment_on_the_guest_μB": 0.92, "highest_filled_orbital": {"eV": -0.06, "percent_on_the_guest": 22}, "lowest_empty_orbital": {"eV": 1.62, "percent_on_the_guest": 21}}, "+2": {"is_settled": false, "nearest_atoms_Å": {"Se": [2.39, 2.47, 2.52, 2.68, 2.82], "Sb": [2.73]}, "largest_move_of_a_host_atom_Å": 2.09, "the_cell's_moment_μB": 0, "highest_filled_orbital": {"eV": -0.03, "percent_on_the_guest": 8}, "lowest_empty_orbital": {"eV": 1.6, "percent_on_the_guest": 36}}, "+1": {"is_settled": false, "nearest_atoms_Å": {"Se": [2.43, 2.57, 2.64, 2.72, 2.87], "Sb": [2.74]}, "largest_move_of_a_host_atom_Å": 2.12, "the_cell's_moment_μB": 1, "moment_on_the_guest_μB": 0.9, "highest_filled_orbital": {"eV": 0.19, "percent_on_the_guest": 46}, "lowest_empty_orbital": {"eV": 1.75, "percent_on_the_guest": 2}}, "-1": {"is_settled": false, "nearest_atoms_Å": {"Se": [2.38, 2.59, 2.68, 2.73], "Sb": [2.96]}, "largest_move_of_a_host_atom_Å": 1.17, "the_cell's_moment_μB": 1, "moment_on_the_guest_μB": 0.93, "highest_filled_orbital": {"eV": 0.51, "percent_on_the_guest": 7}, "lowest_empty_orbital": {"eV": 1.79, "percent_on_the_guest": 1}}}}, "DD-RSH-CAM": {"moments_and_shares": "Hirshfeld's and Voronoi's, in our DFT code", "by_charge": {"+4": {"is_settled": false, "nearest_atoms_Å": {"Se": [2.38, 2.56, 2.57, 2.61, 2.64], "Sb": [2.79]}, "largest_move_of_a_host_atom_Å": 0.75, "the_cell's_moment_μB": 0, "highest_filled_orbital": {"eV": -0.11, "percent_on_the_guest": 1}, "lowest_empty_orbital": {"eV": 1.42, "percent_on_the_guest": 26}}, "+3": {"is_settled": false, "nearest_atoms_Å": {"Se": [2.46, 2.65, 2.66, 2.72, 2.74], "Sb": [2.82]}, "largest_move_of_a_host_atom_Å": 0.73, "the_cell's_moment_μB": 1, "moment_on_the_guest_μB": 0.95, "highest_filled_orbital": {"eV": -0.12, "percent_on_the_guest": 2}, "lowest_empty_orbital": {"eV": 1.55, "percent_on_the_guest": 14}}, "+1": {"is_settled": false, "nearest_atoms_Å": {"Se": [2.44, 2.59, 2.65, 2.73, 2.87], "Sb": [2.76]}, "largest_move_of_a_host_atom_Å": 2.13, "the_cell's_moment_μB": 1, "moment_on_the_guest_μB": 0.95, "highest_filled_orbital": {"eV": 0.07, "percent_on_the_guest": 8}, "lowest_empty_orbital": {"eV": 1.67, "percent_on_the_guest": 1}}, "-1": {"is_settled": false, "nearest_atoms_Å": {"Se": [2.4, 2.58, 2.68, 2.73], "Sb": [3.0]}, "largest_move_of_a_host_atom_Å": 1.19, "the_cell's_moment_μB": 1, "moment_on_the_guest_μB": 0.98, "highest_filled_orbital": {"eV": 0.48, "percent_on_the_guest": 6}, "lowest_empty_orbital": {"eV": 1.72, "percent_on_the_guest": 1}}}}}, "structure": {"host": {"relaxed_in": "r²SCAN+rVV10", "relaxed_by": "our DFT code", "cell": {"a": 12.011, "b": 3.989, "c": 11.609}, "sites": [["Sb", "4c", 0.0304, 0.25, 0.171], ["Sb", "4c", 0.3552, 0.25, 0.9615], ["Se", "4c", 0.0531, 0.25, 0.6286], ["Se", "4c", 0.2104, 0.25, 0.3061], ["Se", "4c", 0.3721, 0.25, 0.5542]], "starting_structure": "a measured one from the Crystallography Open Database"}, "defect_in_r²SCAN+rVV10": {"supercell_vectors_Å": [[0.0, 0.0, -11.609], [0.0, -11.966, 0.0], [-12.011, 0.0, 0.0]], "the_16_nearest_atoms_from_the_guest_by_charge_Å": {"+4, not settled": [["Se", -1.01, 0.0, 2.17], ["Se", 1.71, -1.93, 0.0], ["Se", 1.72, 1.94, -0.05], ["Se", -1.73, 1.79, -0.83], ["Se", -1.76, -1.8, -0.84], ["Sb", 0.69, -0.02, -2.7], ["Sb", -3.25, 0.02, 0.43], ["Sb", 2.93, 0.04, 2.41], ["Se", -0.86, -3.93, 2.09], ["Se", -0.09, 2.05, -4.06], ["Se", 3.17, -0.01, -3.28], ["Sb", 0.73, 4.02, -2.05], ["Se", -0.86, 3.98, 2.09], ["Se", -0.08, -2.08, -4.07], ["Sb", 0.72, -4.08, -2.05], ["Sb", 4.17, -1.94, -1.06]], "+2, not settled": [["Se", -2.1, 0.29, -1.12], ["Se", -0.55, -1.64, 1.77], ["Se", 1.25, -1.63, -1.49], ["Se", -0.5, 1.96, 1.78], ["Sb", 2.11, 1.18, 1.29], ["Se", 1.17, 2.0, -1.65], ["Sb", -1.07, -1.8, -2.78], ["Sb", 0.51, -3.77, 0.58], ["Sb", -1.13, 2.3, -2.9], ["Sb", 0.43, 4.19, 0.51], ["Se", -1.75, -3.79, -0.93], ["Sb", 2.46, 0.21, -3.64], ["Sb", -3.37, 0.11, 2.9], ["Se", 2.57, 0.14, 3.64], ["Se", 4.5, 0.05, 0.25], ["Se", -1.78, 4.2, -0.97]], "+1, not settled": [["Se", -2.12, 0.24, -1.16], ["Se", -0.53, -1.72, 1.8], ["Se", 1.28, -1.68, -1.57], ["Se", -0.5, 1.94, 1.8], ["Sb", 2.12, 1.14, 1.3], ["Se", 1.23, 1.99, -1.7], ["Sb", -1.05, -1.84, -2.79], ["Sb", -1.1, 2.25, -2.87], ["Sb", 0.51, -3.8, 0.61], ["Sb", 0.44, 4.16, 0.59], ["Se", -1.73, -3.82, -0.95], ["Sb", 2.46, 0.13, -3.63], ["Sb", -3.36, 0.08, 2.88], ["Se", 2.58, 0.1, 3.64], ["Se", 4.51, 0.03, 0.23], ["Se", -1.74, 4.16, -0.96]], "-1, not settled": [["Se", -0.8, 0.18, 2.23], ["Se", 1.46, 0.02, -2.13], ["Se", -1.6, -1.77, -1.17], ["Se", -1.65, 1.81, -1.16], ["Sb", 1.36, -2.47, 0.82], ["Sb", 1.4, 2.51, 0.74], ["Sb", -1.03, 0.03, -3.11], ["Se", -0.69, -3.88, 1.83], ["Se", -0.62, 4.0, 1.77], ["Se", 2.43, 2.0, 3.13], ["Se", 2.42, -1.96, 3.2], ["Se", -4.47, 0.08, 0.88], ["Sb", 1.04, 0.03, 4.48], ["Se", 1.54, -3.96, -2.05], ["Se", 1.52, 4.03, -1.97], ["Sb", -3.38, -1.87, 2.82]], "-2, not settled": [["Se", -2.0, -0.05, -1.29], ["Se", 0.93, 0.01, 2.4], ["Se", 1.83, 1.89, -0.58], ["Se", 1.78, -1.95, -0.6], ["Sb", 1.39, 0.01, -2.46], ["Sb", -1.24, -2.46, 1.13], ["Sb", -1.29, 2.49, 1.1], ["Se", 0.76, -3.87, 2.2], ["Se", 0.73, 3.93, 2.12], ["Se", -1.36, 4.07, -1.51], ["Se", -2.26, 1.85, 3.49], ["Se", -1.36, -4.09, -1.63], ["Se", -2.24, -1.95, 3.54], ["Sb", -0.66, -0.04, 4.59], ["Sb", -2.48, 1.9, -3.45], ["Sb", 1.04, 3.85, -2.43]]}}}, "notes": {"on all the methods": ["Charges from +4 to −2 were calculated, in a supercell of 60 atoms whose images lie 11.6 Å apart. There, at one mean-value k-point, away from Γ, VASP relaxed 249 defect structures with PBEsol, and then, with r²SCAN+rVV10, the best at each charge that the defect held. A relaxation stops, often at its first step in the second functional, once it is predicted to gain under 4 meV more in the first or 8 meV in the second (16 after its first step), and that gain is counted. One that runs out of steps may have up to 50 meV left. The size correction (after Kumagai and Oba) uses a static permittivity of 13 to 109 by axis. Of the structures in PBEsol, 168 began from random places, at charges of +4, +3, +2, +1, 0, −1 and −2, and 14 of these came to no usable end. An earlier best structure at each such charge was also relaxed further in PBEsol, towards a tolerance of 0.2 meV. Where PBEsol left other forms near the best there, the lowest few were relaxed in r²SCAN+rVV10 too. Last, five in PBEsol began from the best structure of a nearby charge. That stage, with its finds carried to nearby charges, lowered the first supercell's own state by 0.20 eV at 0 and 0.41 eV at −1. Since the first supercell's size can decide between close structures, two more of them, at a charge of +3, were relaxed in r²SCAN+rVV10 in a larger one too. No clearly lower state came of that. After all that, two more structures were supplied, since other runs of ours suggested a lower state or a further stable charge. At +2 and +1 there were two that we had reached by relaxations, at this charge or others, in a further search of spins on some of the structures that this study had found in PBEsol. Each was relaxed in r²SCAN+rVV10 in the first supercell and, if it was sound there, in the larger one, which decides. That lowered r²SCAN+rVV10's own state by 0.43 eV at +2 and 0.63 eV at +1. Each form that we had reached so was also tried in PBEsol at any nearby charge where it seemed promising, and only the best were supplied.", "But for what was supplied, only its likeliest places and some random ones were calculated, so a lower one may have been missed.", "A guest that takes a host atom's site, and leaves that atom between the others, can count as this defect too, but the search often misses such forms. The values aren't compared with those of the two as separate defects, which may cost less.", "Only the nearest neighbours are listed, so longer bonds may be left out.", "Every value leaves out spin–orbit coupling, which in r²SCAN+rVV10 narrows the host's gap by 0.09 eV (8%).", "The host was relaxed with its symmetry kept. On a coarser k-mesh that both codes took, VASP's gap with the supercell's PAW files differs from our DFT code's in HSE06 by −0.030 eV (−2.1%), and in DD-RSH-CAM by −0.054 eV (−4.0%). The conduction-band bottom is set by our DFT code's gap, so depths below it from VASP's cells would change by as much against VASP's own.", "DD-RSH-CAM's share of exact exchange comes from the electronic permittivity in r²SCAN, and wasn't made self-consistent. Fitted to the screening in the random-phase approximation on r²SCAN's bands, its inverse range is 1.19 Å⁻¹.", "The search can still miss a lower structure. In 91 settled defects of a random sample, twelve further random starting structures at each charge that they held lowered the least energy at some Fermi level by over 0.1 eV in 11, in r²SCAN's first supercell. The median of those falls was 0.4 eV (17% of the gap), and the largest 1.9 eV. Counting unstable charges too, 27 of 424 states fell by over 0.1 eV. This record's search had one more round than was tested there, and how often that still misses a structure wasn't measured.", "At a charge of 0 and −1, the search's last stage replaced its earlier state, for a gain of under 0.5 eV. That earlier state could still be the lower in a larger supercell or a hybrid.", "To scale any error here, 0.1 eV is 7.1% of this crystal's gap in HSE06. The tests and other runs of ours that the methods' notes cite mostly used earlier builds of the programs."], "on r²SCAN+rVV10": ["Aligned by the mean electrostatic potential, HSE06's valence-band top lies 0.21 eV below r²SCAN+rVV10's, and its conduction-band bottom 0.12 eV above r²SCAN+rVV10's, whose gap is 1.09 eV with the supercell's settings. Unless it is said below, a deep level stays put while those edges move, so its depth changes by that edge's shift.", "With r²SCAN+rVV10, VASP also relaxed the states that are stable or nearly so in a larger supercell, of 120 atoms whose images lie 16.7 Å apart, and corrected them likewise. That changed their energies by +0.38 eV at +4, +0.22 eV at +3, +0.21 eV at +3 with the electron trapped, −0.06 eV at +2, −0.03 eV at +1, +0.13 eV at 0, +0.13 eV at −1 and +0.13 eV at −2. In that cell they and the perfect crystal were last relaxed with four k-points in place of one, which by itself changed their energies by up to 0.02 eV, except that a state with a trapped or a widely spread carrier kept one, and takes that change from a state without it. But at +1 the run with four can't be used, as it didn't finish, moved the far atoms too or brought one of the defect's levels into a band. So the energy there is less sure, and takes that change from the nearest charge that has its own. The results include those changes, while the structures and the relaxation that follows a capture are the first cell's. Any other charge takes the change of the nearest one that was repeated without a trapped carrier. Counting from the valence-band top, the first cell alone gave (+4/+2) at 0.91 eV; (+2/−1) at 1.11 eV; (−1/−2) at 1.32 eV. Not all of that is settled. A still larger cell might move (+4/+2) and the formation energy by up to as much again, either way.", "The level (+4/+2) takes more than one electron at once (negative U), and there the charge +3 lies 0.11 eV higher.", "At a charge of +4, it has 5 Se at 2.39 to 2.65 Å and 1 Sb at 2.79 Å, and one Sb atom has moved 0.8 Å away from it. At a charge of +2, it has 5 Se at 2.39 to 2.84 Å and 1 Sb at 2.74 Å, and one Sb atom has moved 2.1 Å away from it. At a charge of +1, with one unpaired electron and 79% of the atoms' spin on one Ti, it has 5 Se at 2.42 to 2.89 Å and 1 Sb at 2.73 Å, and one Sb atom has moved 2.1 Å away from it. At a charge of −1, with one unpaired electron and 79% of the atoms' spin on one Ti, it has 4 Se at 2.38 to 2.71 Å, and 2 Sb atoms have moved 1.1 Å away from it. At a charge of −2, it has 4 Se at 2.38 to 2.70 Å and 1 Sb at 2.82 Å, and 2 Sb atoms have moved 1.1 Å away from it.", "From its element at 0 K, whatever else that would form, it costs 2.97 eV less.", "At a charge of +3 the defect can capture a hole from the valence-band top, which frees 0.80 eV. The atoms then move, by 2.9 amu^½ Å in mass-weighted distance, and give 0.30 eV to phonons, so the emission peaks at 0.51 eV. Of that relaxation, 0.17 eV is the correction for the cell's size, mostly for the ions' polarisation beyond it. The motion and its forces are only those within the cell. By the forces that set off that motion, the phonons' mean energy is 19 meV, and so the Huang–Rhys factor is 15. That makes the band 0.18 eV wide at half its height in the cold, and 0.30 eV at 300 K. The two states' parabolas cross 0.22 eV up, which is the classical barrier to capture without light. Any error in HSE06's gap passes into these energies. This capture is at the level (+4/+3), 0.80 eV above the valence-band top and 0.61 eV below the conduction-band bottom. That isn't among the levels above, since the state at a charge of +3 misses being stable by 0.11 eV where it comes nearest. In that state, with one unpaired electron and 80% of the atoms' spin on one Ti, it has 5 Se at 2.45 to 2.69 Å and 1 Sb at 2.79 Å, and one Sb atom has moved 0.7 Å away from it. Stiff modes rule the phonons' mean energy, so the Huang–Rhys factor is a lower bound. This isn't the light of a transition within Ti's own d or f shells, which wasn't calculated. In our tests of an earlier version of this method in GaN, emission peaks were 0.15 to 0.9 eV too low, or 4 to 26% of its gap.", "Where Ti has a partly filled d or f shell, its levels are less sure, since r²SCAN misplaces such a shell. That near the conduction-band bottom, and at so high a charge, (−1/−2) may not lie in the gap at all, given the error of the correction for the cell's size.", "The closed shell at a charge of 0 came out unstable beside a stable open one, from whose structure it may not have been started. So a lower form or spin of it may have been missed, and its energy and levels aren't settled.", "These numbers aren't settled, and are only for information. The charges that came out stable are +4, +2, +1, −1 and −2. With the Fermi level at the valence-band top, the formation energy came out at 2.51 eV at a charge of 0. Counted from the valence-band top, the runs put the level (+1/−1) at 1.18 eV.", "With the Fermi level less than 0.34 eV above the valence-band top its energy is below zero, so it would form until it had pushed the Fermi level back.", "The level (−1/−2) lies inside r²SCAN's own conduction band, and would leave the gap if it moved with that edge to HSE06's. Its structure at a charge of 0 isn't described here, and may differ by bonds that are broken or made.", "The chemical potentials rest on energies at 0 K in r²SCAN+rVV10, by our DFT code, of the elements, the host and any competing phases, each relaxed within its symmetry and searched for lower magnetic states in small cells. Those phases were picked from lists of known and predicted crystals by earlier calculations and learned potentials' estimates, so one may have been missed. Unmeasured cells that seem to be only the host with a little of the guest weren't counted.", "At a charge of +2 and +1 it has pushed one Sb so far that it may have taken that atom's site, and left that atom as the interstitial. The two may then cost less apart."], "on HSE06": ["Our DFT code then relaxed the perfect cell and 13 of the defect's structures in HSE06, on the same lattice but without dispersion forces. The perfect cell's atoms moved by up to 0.03 Å, which gained 0.14 eV, and the defect's structures were given the same moves beforehand. The valence-band top and the gap of 1.44 eV are HSE06's by our DFT code for the crystal's own cell, whose atoms were relaxed likewise, but on a k-mesh and with its symmetry kept. That widened the gap by 0.03 eV.", "The study in r²SCAN has these doubts. The closed shell at a charge of 0 came out unstable beside a stable open one, from whose structure it may not have been started. So a lower form or spin of it may have been missed, and its energy and levels aren't settled. The hybrid started only from what was supplied, and from that study's structures and what those became in the other hybrid, so a level beside a charge of 0 isn't settled here either.", "At each structure's end our DFT code searched for a lower electronic state, with the net spin free. The atoms were held in that search, so it can miss a state that is lower only once they have moved. For the states that count it found none more than 0.03 eV lower.", "At a charge of 0 the defect was also relaxed from the structure and spin that it has in DD-RSH-CAM, which gave no clearly lower state that it holds tightly. Last, this hybrid relaxed the defect straight from each supplied structure. At +2 and +1 that gave the state that counts, whose gain on relaxing is from there.", "With r²SCAN+rVV10, VASP also relaxed the states that are stable or nearly so in a larger supercell, of 120 atoms whose images lie 16.7 Å apart, and corrected them likewise. That changed their energies by +0.38 eV at +4, +0.22 eV at +3, −0.06 eV at +2, −0.03 eV at +1, +0.13 eV at 0, +0.13 eV at −1 and +0.13 eV at −2. In that cell they and the perfect crystal were last relaxed with four k-points in place of one, which by itself changed their energies by up to 0.02 eV, except that a state with a trapped or a widely spread carrier kept one, and takes that change from a state without it. But at +1 the run with four can't be used, as it didn't finish, moved the far atoms too or brought one of the defect's levels into a band. So the energy there is less sure, and takes that change from the nearest charge that has its own. HSE06 wasn't run in that cell, and its energies at those charges are given the same changes. A still larger cell might move a level by up to as much again, either way. Any other charge takes the change of the nearest one that was repeated without a trapped carrier. Where its own electron is spread and not trapped, that state takes the change of the one without it.", "As the Fermi level rises through the gap, the defect's charge seems to go from +4 to +3, then +2, then +1, then −1. (+4/+3) lies 0.58 eV above the valence-band top and 0.86 eV below the conduction-band bottom. (+3/+2) lies 0.87 eV above the valence-band top and 0.57 eV below the conduction-band bottom. (+2/+1) lies 0.92 eV above the valence-band top and 0.52 eV below the conduction-band bottom. (+1/−1) isn't settled: at a charge of 0, a further electron may well be held like the one before it, but this method can't show by how much. Whatever that state's energy, the charges +1 and −1 cross 1.34 eV above the valence-band top and 0.10 eV below the conduction-band bottom, so the donor level is at least that deep. The charge of −1 may not be stable at all, since the state at a charge of 0 may lie lower.", "Counting from the valence-band top, the study from r²SCAN+rVV10's energies, in HSE06's gap of 1.41 eV on r²SCAN's structure, has (+4/+2) at 0.69 eV; (+2/+1) at 1.16 eV; (+1/−1) at 1.18 eV; (−1/−2) at 1.32 eV. Not all of that study's levels are settled.", "At a charge of +4, it has 5 Se at 2.38 to 2.64 Å and 1 Sb at 2.79 Å, and one Sb atom has moved 0.7 Å away from it. At a charge of +3, with one unpaired electron and 87% of the atoms' spin on one Ti, it has 5 Se at 2.45 to 2.73 Å and 1 Sb at 2.81 Å, and one Sb atom has moved 0.7 Å away from it. At a charge of +2, it has 5 Se at 2.39 to 2.82 Å and 1 Sb at 2.73 Å, and one Sb atom has moved 2.1 Å away from it. At a charge of +1, with one unpaired electron and 85% of the atoms' spin on one Ti, it has 5 Se at 2.43 to 2.87 Å and 1 Sb at 2.74 Å, and one Sb atom has moved 2.1 Å away from it. At a charge of −1, with one unpaired electron and 83% of the atoms' spin on one Ti, it has 4 Se at 2.38 to 2.73 Å, and 2 Sb atoms have moved 1.1 to 1.2 Å away from it.", "At a charge of −2 it can rearrange, but the best such structure that was found misses being stable by 0.16 eV where it comes nearest: it has 4 Se at 2.37 to 2.69 Å and 1 Sb at 2.77 Å, and 2 Sb atoms have moved 1.1 Å away from it.", "The defect's own relaxation in HSE06 gained 0.05 eV at +4, 0.03 eV at +3, 0.02 eV at +2, 0.04 eV at +1, 0.05 eV at 0, 0.04 eV at −1 and 0.07 eV at −2.", "At a charge of +4 the defect can capture an electron from the conduction-band bottom, which frees 0.86 eV. The atoms then move, by 3.3 amu^½ Å in mass-weighted distance, and give 0.18 eV to phonons, so the emission peaks at 0.68 eV. By the forces that set off that motion, the phonons' mean energy is 22 meV, and so the Huang–Rhys factor is 8.2. That makes the band 0.15 eV wide at half its height in the cold, and 0.23 eV at 300 K. The two states' parabolas cross 0.65 eV up, which is the classical barrier to capture without light. Any error in HSE06's gap passes into these energies. Stiff modes rule the phonons' mean energy, so the Huang–Rhys factor is a lower bound. This isn't the light of a transition within Ti's own d or f shells, which wasn't calculated. This hybrid's light, as it's calculated here, wasn't checked against measurement.", "Where Ti has a partly filled d or f shell, its levels are less sure, since its starting structures and spins come mostly from semilocal functionals, and a hybrid too can misplace such a shell.", "These further numbers aren't settled. By HSE06's own states, at +4, +3, +2, +1, 0, −1 and −2, (+1/0) lies 0.34 eV inside the conduction band.", "The charge +2 is stable by only 0.03 eV, which is within this method's error, so it may not be stable at all.", "At a charge of +1 it has in effect taken one Sb's site in the first supercell, so the atom without a site is the host's.", "At a charge of +2 it has pushed one Sb so far that it may have taken that atom's site, and left that atom as the interstitial. The two may then cost less apart."], "on DD-RSH-CAM": ["Our DFT code then relaxed the perfect cell and twelve of the defect's structures in DD-RSH-CAM, on the same lattice but without dispersion forces. The perfect cell's atoms moved by up to 0.03 Å, which gained 0.07 eV, and the defect's structures were given the same moves beforehand. The valence-band top and the gap of 1.37 eV are DD-RSH-CAM's by our DFT code for the crystal's own cell, whose atoms were relaxed likewise, but on a k-mesh and with its symmetry kept. That widened the gap by 0.02 eV. DD-RSH-CAM's share of exact exchange falls from 100% at short range to 7% at long range, which is the inverse of the crystal's electronic permittivity, and is half way between at 0.4 Å.", "The study in r²SCAN has these doubts. The closed shell at a charge of 0 came out unstable beside a stable open one, from whose structure it may not have been started. So a lower form or spin of it may have been missed, and its energy and levels aren't settled. The hybrid started only from what was supplied, and from that study's structures, so a level beside a charge of 0 isn't settled here either.", "At each structure's end our DFT code searched for a lower electronic state, with the net spin free. The atoms were held in that search, so it can miss a state that is lower only once they have moved. For the states that count it found none more than 0.03 eV lower.", "Last, this hybrid relaxed the defect straight from each supplied structure. At +1 that gave the state that counts, whose gain on relaxing is from there. At +2 that gave no clearly lower state that is counted.", "With r²SCAN+rVV10, VASP also relaxed the states that are stable or nearly so in a larger supercell, of 120 atoms whose images lie 16.7 Å apart, and corrected them likewise. That changed their energies by +0.38 eV at +4, +0.22 eV at +3, −0.06 eV at +2, −0.03 eV at +1, +0.13 eV at 0, +0.13 eV at −1 and +0.13 eV at −2. In that cell they and the perfect crystal were last relaxed with four k-points in place of one, which by itself changed their energies by up to 0.02 eV, except that a state with a trapped or a widely spread carrier kept one, and takes that change from a state without it. But at +1 the run with four can't be used, as it didn't finish, moved the far atoms too or brought one of the defect's levels into a band. So the energy there is less sure, and takes that change from the nearest charge that has its own. DD-RSH-CAM wasn't run in that cell, and its energies at those charges are given the same changes. A still larger cell might move a level by up to as much again, either way. Any other charge takes the change of the nearest one that was repeated without a trapped carrier. Where its own electron is spread and not trapped, that state takes the change of the one without it. But the hybrid's state takes +0.12 eV at +2 instead, which is r²SCAN+rVV10's change for another of its structures or spins.", "As the Fermi level rises through the gap, the defect's charge seems to go from +4 to +3, then +1, then −1. (+4/+3) lies 0.35 eV above the valence-band top and 1.02 eV below the conduction-band bottom. (+3/+1) lies 0.86 eV above the valence-band top and 0.51 eV below the conduction-band bottom. It takes more than one electron at once (negative U), and there the charge +2 lies 0.16 eV higher. (+1/−1) isn't settled: at a charge of 0, a further electron may well be held like the one before it, but this method can't show by how much. Whatever that state's energy, the charges +1 and −1 cross 1.29 eV above the valence-band top and 0.08 eV below the conduction-band bottom, so the donor level is at least that deep. The charge of −1 may not be stable at all, since the state at a charge of 0 may lie lower.", "Counting from the valence-band top, the study from r²SCAN+rVV10's energies, in HSE06's gap of 1.4 eV, has (+4/+2) at 0.69 eV; (+2/+1) at 1.16 eV; (+1/−1) at 1.18 eV; (−1/−2) at 1.32 eV. That puts (+4/+2) 0.72 eV, (+2/+1) 0.25 eV, (+1/−1) 0.23 eV and (−1/−2) 0.09 eV below HSE06's conduction-band bottom. Not all of that study's levels are settled.", "At a charge of +4, it has 5 Se at 2.38 to 2.64 Å and 1 Sb at 2.79 Å, and one Sb atom has moved 0.7 Å away from it. At a charge of +3, with one unpaired electron and 89% of the atoms' spin on one Ti, it has 5 Se at 2.46 to 2.74 Å and 1 Sb at 2.82 Å, and one Sb atom has moved 0.7 Å away from it. At a charge of +1, with one unpaired electron and 87% of the atoms' spin on one Ti, it has 5 Se at 2.44 to 2.87 Å and 1 Sb at 2.76 Å, and one Sb atom has moved 2.1 Å away from it. At a charge of −1, with one unpaired electron and 87% of the atoms' spin on one Ti, it has 4 Se at 2.40 to 2.73 Å, and 2 Sb atoms have moved 1.1 to 1.2 Å away from it.", "At a charge of −2 it can rearrange, but the best such structure that was found misses being stable by 0.38 eV where it comes nearest: it has 4 Se at 2.37 to 2.67 Å and 1 Sb at 2.78 Å, and 2 Sb atoms have moved 1.1 Å away from it.", "The defect's own relaxation in DD-RSH-CAM gained 0.04 eV at +4, 0.03 eV at +3, 0.08 eV at +2, 0.05 eV at +1, 0.06 eV at 0, 0.05 eV at −1 and 0.04 eV at −2.", "The following capture's numbers are only for information, and aren't settled, since one of its two states isn't counted as stable. At a charge of +1 the defect can capture a hole from the valence-band top, which frees 0.70 eV. The atoms then rearrange, by 36.0 amu^½ Å in mass-weighted distance, and give 0.76 eV to phonons, which is more than that, so it gives off no light. Of that relaxation, 0.13 eV is the correction for the cell's size, mostly for the ions' polarisation beyond it. The motion and its forces are only those within the cell. An atom moves by 1.5 Å or more, even to the nearest copy of the final structure. Any error in DD-RSH-CAM's gap passes into these energies. So this capture's relaxation may include a step from one well to another, which one pair of parabolas doesn't describe, and no phonon energy, Huang–Rhys factor, barrier or width is given. This capture is at the level (+2/+1), 0.70 eV above the valence-band top and 0.67 eV below the conduction-band bottom. That isn't among the levels above, since the state at a charge of +2 misses being stable by 0.16 eV where it comes nearest. In that state, with two unpaired electrons and 79% of the atoms' spin on one Ti, it has 5 Se at 2.58 to 2.78 Å and 1 Sb at 2.75 Å, and one Sb atom has moved 0.8 Å away from it. The guest has a host atom's site at a charge of +1 but not at +2, so the zero-phonon line and any relaxation energy include that rearrangement, which a capture may not bring about.", "Where Ti has a partly filled d or f shell, its levels are less sure, since its starting structures and spins come mostly from semilocal functionals, and a hybrid too can misplace such a shell.", "These further numbers aren't settled. By DD-RSH-CAM's own states, at +4, +3, +2, +1, 0, −1 and −2, (+1/0) lies 0.38 eV inside the conduction band.", "At a charge of +1 it has in effect taken one Sb's site in the first supercell, so the atom without a site is the host's."]}, "run_times": ["HSE06 single point, with a search for lower states, in our DFT code, 2 runs (60 to 61 atoms): 1,031 to 1,397 s each on 8 vCPUs (Intel Xeon).", "HSE06 relaxation, with a search for lower states, in our DFT code, 12 runs (60 to 61 atoms): 717 to 4,008 s each on 8 vCPUs (AMD EPYC, Intel Xeon).", "HSE06 band edges of the host in our DFT code, 2 runs (20 atoms): 35 to 47 s each on 16 vCPUs (AMD EPYC).", "HSE06 relaxation of the host's own cell in our DFT code (20 atoms): 90 s on 8 vCPUs (AMD EPYC).", "DD-RSH-CAM single point, with a search for lower states, in our DFT code (60 atoms): 1,238 s on 8 vCPUs (Intel Xeon).", "DD-RSH-CAM relaxation, with a search for lower states, in our DFT code, 11 runs (60 to 61 atoms): 625 to 3,786 s each on 8 vCPUs (AMD EPYC, Intel Xeon).", "DD-RSH-CAM band edges of the host in our DFT code, 2 runs (20 atoms): 53 to 59 s each on 16 vCPUs (AMD EPYC).", "DD-RSH-CAM relaxation of the host's own cell in our DFT code (20 atoms): 147 s on 8 vCPUs (AMD EPYC).", "HSE06 relaxation, with a search for lower states, in our DFT code, 2 runs (61 atoms): 24 to 32 s each on one H100.", "DD-RSH-CAM relaxation, with a search for lower states, in our DFT code, 3 runs (61 atoms): 25 to 107 s each on one H100.", "DD-RSH-CAM single point, with a search for lower states, in our DFT code (61 atoms): 37 s on one H100.", "HSE06 single point of a reference in our DFT code (2 atoms): 21 s on 8 vCPUs (AMD EPYC).", "r²SCAN+rVV10 single point, with a search for lower states, in our DFT code, 6 runs (60 to 61 atoms): 104 to 309 s each on 8 vCPUs (AMD EPYC 9755, Intel Xeon).", "r²SCAN+rVV10 single point of a reference in our DFT code (2 atoms): 7 s on 8 vCPUs (AMD EPYC).", "G₀W₀ of the host in our DFT code (20 atoms): 87 s on 16 vCPUs (Intel Xeon).", "G₀W₀ of a doped supercell in our DFT code, 4 runs (61 atoms): 150 to 230 s each on 16 vCPUs (AMD EPYC, AMD EPYC 9755, Intel Xeon)."]}